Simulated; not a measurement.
{"formula": "Sr4AlSn8", "space_group": "Pmm2", "property": "orbital make-up of the electronic states", "method": {"name": "r²SCAN, with Löwdin's projections of the states", "program": "our DFT code", "known_error": "In our tests on 61 crystals, our DFT code and VASP agreed within 0.05 eV on a centre and 1 point on a share nine times in ten, but another choice of orbitals often changes a share by 10 to 60% of itself, and typically moves a centre by 0.1 eV, or by 0.3 for an early metal's d and 0.7 for a metal's p."}, "notes": ["Our DFT code projects the states on free atoms' orbitals, made orthogonal by Löwdin's method, and our own script averages over energy, so counts and shares are approximate.", "A shell's centre is the mean energy of the middle 80% of its filled states, over all its element's atoms, and its marks are the means around their 10% and 90% points. Its count includes its share of the bonds, so a formally empty shell has one too.", "Energies are from the Fermi level, and states are counted down to −17 eV. A shell may have gaps between its marks, so its centre is a mean and needn't be a level. Weight in a distant band can pull a mark far out, and the centre too.", "Densities of states are of both spins, and are converged to about 5%, except beside narrow peaks and in dips. Those at the Fermi level are averaged over about 0.1 eV, so beside a steep edge they take in its tail.", "The rest of the states lies in shells that aren't named, such as most elements' outer s, or in no orbital, as between the atoms. Most metals' empty p shells aren't projected on, so their neighbours' counts and shares take in part of that weight.", "The empty d shell of Sr is projected on for the shares, and not for the counts.", "The d shell of Sr is wide enough to take in part of the neighbours' states, so its weight at the Fermi level can be too high.", "These states are calculated without spin–orbit coupling, which would split Sn 5p."], "caution": "The crystal's structure or ground state is in some doubt; see the notes after the results.", "structure": {"cell": {"a": 4.485, "b": 4.596, "c": 19.904}, "sites": [["Sr", "1a", 0, 0, 0], ["Sr", "1b", 0, 0.5, 0.497], ["Sr", "1c", 0.5, 0, 0.2128], ["Sr", "1d", 0.5, 0.5, 0.7082], ["Al", "1a", 0, 0, 0.7766], ["Sn", "1a", 0, 0, 0.3621], ["Sn", "1a", 0, 0, 0.6428], ["Sn", "1b", 0, 0.5, 0.15], ["Sn", "1b", 0, 0.5, 0.8609], ["Sn", "1c", 0.5, 0, 0.5557], ["Sn", "1c", 0.5, 0, 0.8602], ["Sn", "1d", 0.5, 0.5, 0.0615], ["Sn", "1d", 0.5, 0.5, 0.3491]], "relaxed_in": "r²SCAN", "starting_structure": "a calculated one from the Alexandria database"}, "values": {"filled_shells": {"Al 3p": {"electrons_per_atom": 2.3, "centre_eV": -3.86, "lower_mark_eV": -8.6, "upper_mark_eV": -1.0}, "Sn 5s": {"electrons_per_atom": 1.6, "centre_eV": -6.9, "lower_mark_eV": -9.2, "upper_mark_eV": -2.8}, "Sn 5p": {"electrons_per_atom": 3.0, "centre_eV": -2.06, "lower_mark_eV": -6.0, "upper_mark_eV": -0.4}}, "states_at_the_fermi_level_per_eV_per_atom": 0.47, "mean_states_per_eV_per_atom_in_ranges_from_the_fermi_level": {"−1.5 to 0 eV": 0.61, "−0.3 to 0 eV": 0.61, "0 to 0.3 eV": 0.42, "0 to 1.5 eV": 0.38}, "shares_at_the_fermi_level_percent": {"Sn 5p": 63, "Sr 4d": 26, "Sn 5s": 5, "Al 3p": 2, "the rest": 4}, "states_at_the_fermi_level_per_eV_per_atom_of_its_element": {"Sr 4d": 0.4, "Al 3p": 0.14, "Sn 5s": 0.038, "Sn 5p": 0.49}}, "ground_state": {"method": "r²SCAN", "program": "our DFT code", "energy_above_hull_meV_per_atom": 123, "magnetic_order": "none"}, "notes_on_the_results": {"notes": ["Within 1.5 eV of the Fermi level the density of states, per eV and atom and averaged over about 0.1 eV, is highest (0.70) at −1.20 eV. Within 1.5 eV of the Fermi level it is lowest (0.31) at +0.80 eV.", "The remaining notes are on the crystal's structure and ground state.", "The crystal's relaxation moved far from the starting structure."]}, "run_times": {"this_property": ["Our DFT code, r²SCAN single point with density of states, 2 runs (13 atoms, 192 k-points, 840-point k-mesh for the density of states): 1.7 to 1.9 min each on 16 vCPUs (AMD EPYC).", "Of these, the runs added for the analysis of the shells (methods run: r²SCAN) used 27 vCPU-minutes.", "Of these, the runs added for the analysis of the Fermi level (methods run: r²SCAN) used 30 vCPU-minutes.", "A calculation may also rest on runs that weren't added for it."]}}